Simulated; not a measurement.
{"formula": "Ba5(PO4)3Cl", "space_group": "P6_3/m", "property": "large polarons", "method": {"name": "r²SCAN, by Fröhlich's model and Feynman's solution of it, from the band masses, the Born charges and the vibrations at Γ", "program": "dft", "known_error": "In our tests on six simple semiconductors and halides, the electrons' coupling lay within 20% of the value that follows from measurements in five (listed by Devreese, arXiv:cond-mat/0004497) and was half of it in CuCl (whose measured phonon we took from memory), and holes, edges of d or f bands and compounds of Pb, Bi or Po weren't tested."}, "notes": ["Masses are in electron masses, at the polar phonons' energy from each band edge, and α is the Fröhlich coupling. The model leaves out short-range forces, which can trap a carrier whatever its α.", "The remaining notes are on the crystal's structure and ground state.", "The gap in r²SCAN is typically 20 to 30% too narrow, by our tests."], "structure": {"cell": {"a": 10.303, "c": 7.664}, "sites": [["Ba", "4f", "1/3", "2/3", 0.0009], ["Ba", "6h", 0.0148, 0.2607, 0.25], ["P", "6h", 0.4073, 0.3709, 0.25], ["O", "6h", 0.1353, 0.6579, 0.25], ["O", "6h", 0.537, 0.1181, 0.25], ["O", "12i", 0.0868, 0.3567, 0.5863], ["Cl", "2b", 0, 0, 0]], "relaxed_in": "r²SCAN", "starting_structure": "a measured one from the Crystallography Open Database"}, "values": {"electron_frohlich_coupling": 3.78, "electron_polaron_binding_meV": 163, "electron_polaron_mass_m_e": 1.8, "hole_frohlich_coupling": null, "hole_polaron_binding_meV": null, "hole_polaron_mass_m_e": null, "mean_longitudinal_polar_phonon_meV": 41}, "ground_state": {"method": "r²SCAN", "program": "dft", "energy_above_hull_meV_per_atom": 0, "magnetic_order": "none"}, "notes_on_the_results": {"notes": ["ε∞ is 2.94 and ε₀ is 10.1, and 1/ε∞ − 1/ε₀, as a mean over directions, is 0.241. The longitudinal polar modes that screen most lie between 21 and 133 meV. One mean stands for them only roughly.", "Electrons, at Γ: the conductivity mass is 0.72, and α uses ⟨√m⟩² = 0.66. Summed over the polar modes, α is 3.78, and with a mean phonon of 41 meV the length √(ħ/2mω) is 11.9 Å. The polaron is bound by 163 meV, and its mass is 1.8.", "Holes, at M: the conductivity mass is 8.0, and α uses ⟨√m⟩² = 10, over 2 bands. Summed over the polar modes, α is 15.00, and with a mean phonon of 41 meV the length √(ħ/2mω) is 3.0 Å. The polaron is bound by 1090 meV, and its mass is 14000. With the band's anisotropy, the coupling adds to the polaron's mass, to first order, as α = 23.54 would in a round band. The bands' mixing, which is left out, would make the polaron heavier. By direction and band, the masses run from about 2.6 to 130 or more, so one mass stands for them only roughly. The polaron's binding and mass are unsure, since so strongly coupled a carrier may well trap itself and hop, which a large polaron's model doesn't describe. None of these numbers for the holes counts as a value, since in some directions their band turns back short of the energy at which its mass is fitted, so that the fitted masses jump from one direction to the next.", "Each band within 0.12 eV of an edge is calculated out to 0.4 Å⁻¹ from it, and interpolated smoothly between the calculated directions. The conductivity mass is from the carriers' mean squared speed in those bands, by Boltzmann's weights. Their kT is set to two fifths of the phonons' energy, so that a parabolic band's current would be carried at that energy.", "For the coupling and the range of masses, a band is taken as a parabola in each direction, which understates α and the polaron's mass where it flattens further out. Where it doesn't reach the phonons' energy, the parabola is fitted where it comes nearest to that, and is rough. In the coupling, a split-off band counts by its Boltzmann factor at 300 K, or is left out if it's over 0.04 eV away and flat in some direction. A polaron's mass is the conductivity mass times the factor that Feynman's whole solution gives for the ellipsoid that best fits its band."]}, "run_times": {"this_property": ["r²SCAN DFPT Γ-point phonons, permittivity and Born charges with their ground state (42 atoms, 3×3×3 k-mesh, further k-points of its own for the field's response): 3.9 min on 16 vCPUs (Intel Xeon).", "r²SCAN single point with band energies, 2 runs (42 atoms, 3×3×3 k-mesh): 58 s (bands at 49 k-points) and 92 s (bands at 91 k-points) on 16 vCPUs (Intel Xeon).", "Together these used 1.7 vCPU-hours."]}}